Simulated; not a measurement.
{"formula": "Ca3Cr2Si3O12", "space_group": "Ia-3d", "property": "relaxed structure and ground state", "method": {"name": "BEEF-vdW", "program": "VASP 6.6.1", "in_general": "The crystal is relaxed with density functional theory in VASP, a plane-wave PAW code, using BEEF-vdW, a nonlocal van der Waals functional that was trained on molecules, solids and surfaces, with spin. DFT starts from a learned potential's guess (PET-MAD or PET-OMat) where that lies near the starting structure, and from the starting structure too where the guess goes far. A few collinear magnetic orders are tried wherever a moment survives, and the relaxation keeps the starting symmetry unless such an order lowers it. All this is at 0 K, for perfectly ordered crystals, without zero-point energy, spin–orbit coupling or a Hubbard U. VASP gives the energies, forces and stresses, and our own optimiser moves the atoms and the cell, with the stress corrected for the finite cutoff."}, "structure": {"cell": {"a": 12.145}, "sites": [["Ca", "24c", 0.125, 0, 0.25], ["Cr", "16a", 0, 0, 0], ["Si", "24d", 0.375, 0, 0.25], ["O", "96h", 0.0392, 0.0473, 0.6549]], "relaxed_in": "BEEF-vdW", "starting_structure": "a measured one from the Crystallography Open Database", "before_relaxation": {"space_group": "Ia-3d", "cell": {"a": 11.997}, "sites": [["Ca", "24c", 0.125, 0, 0.25], ["Cr", "16a", 0, 0, 0], ["Si", "24d", 0.375, 0, 0.25], ["O", "96h", 0.0392, 0.0477, 0.6543]]}}, "values": {"volume_Å3_per_atom": 11.2, "density_g_per_cm3": 3.71, "formation_energy_eV_per_atom": -2.805, "band_gap_eV": 2.36, "least_direct_gap_eV": 2.36, "magnetic_order": "antiferromagnetic", "net_spin_moment_μB_per_formula_unit": 0.0, "largest_atomic_spin_moment_μB": 2.46}, "measured": ["Measured at an unlisted temperature: a = 11.997 Å (Andrut and Wildner, Physics and Chemistry of Minerals, 2002; COD 9007149). The relaxed volume is 3.8% larger. In the measured cell, the relaxed fractional coordinates put every atom within 0.01 Å of its measured place."], "notes_on_the_results": {"notes": ["Relaxed Ca₃Cr₂Si₃O₁₂: space group Ia-3d, 80 atoms in the primitive cell, 11.20 Å³ per atom, 3.71 g/cm³", "Neighbours: Ca has 8 O (4 at 2.37 and 4 at 2.53 Å). Cr has 6 O at 2.02 Å [CrO₆ octahedron]. Si has 4 O at 1.66 Å [SiO₄ tetrahedron, angles 102 to 113°]. O has 1 Si at 1.66 Å, 1 Cr at 2.02 Å (Si–O–Cr 134°) and 2 Ca at 2.37 and 2.53 Å. The shortest Ca–Si distance is 3.04 Å, Ca–Cr 3.39 Å, Cr–Si 3.39 Å, Ca–Ca 3.72 Å and Si–Si 3.72 Å.", "Formation energy: −2.805 eV per atom, from fcc Ca (space group Fm-3m), antiferromagnetic bcc Cr (space group Im-3m), Si (space group Fd-3m) and O₂ molecules.", "Magnetism: antiferromagnetic, with no net moment. Spins are opposed in all of the Cr–Cr pairs at 5.26 Å and in none at 6.07 Å. The spins form alternating (100) layers, 3.0 Å apart. The moments within atomic spheres, whose radii are about 0.4 of each atom's shortest bond and so grow with it, are Cr ±2.46 μB. A doubled cell would be over our limit of 80 atoms, so spins that are one cell apart were parallel in every start.", "This is the lowest state found from five collinear starts. On the structure relaxed from parallel spins, rougher runs with fewer k-points give the states these energies in meV per Cr, by the share of Cr–Cr pairs that are opposed: this order (all at 5.26 Å), −1.7; parallel, 0; half at 5.26 Å, +1.2; no moments, +2149. With the full k-points, and relaxed only where that promised a gain, this state lies 1.7 meV per Cr below parallel spins. Relaxing this order promised next to no gain, so its structure is the one to which the parallel start relaxed. In the list, the state at +2149 is a metal.", "Band gap (BEEF-vdW): 2.36 eV, direct, at H. The conduction bands are as low at Γ, to within 0.01 eV."]}, "run_times": {"this_calculation": ["The learned potential PET-OMat, first guess at the structure, which DFT may not use (80 atoms): 15 s on 4 vCPUs (Intel Xeon).", "VASP, BEEF-vdW single point, 8 runs (80 atoms): from 5.1 min (2×2×2 k-mesh, light settings) to 18 min (3×3×3 k-mesh, spin-polarised) on 32 vCPUs, summing to 82 min.", "The learned potential PET-OMat, finite-difference Hessian to precondition DFT's relaxation (80 atoms): 10 s on 4 vCPUs (Intel Xeon).", "VASP, BEEF-vdW relaxation (80 atoms, 2×2×2 k-mesh, spin-polarised, 3 steps): 33 min on 32 vCPUs (Intel Xeon).", "VASP, BEEF-vdW single point with band energies (80 atoms, 3×3×3 k-mesh, bands at 13 k-points, spin-polarised): 53 min on 32 vCPUs (Intel Xeon).", "Together these used 90 vCPU-hours."]}}